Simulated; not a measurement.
{"formula": "YNi2B2C", "space_group": "I4/mmm", "property": "the elastic constants, and the bulk, shear and Young's moduli", "method": {"name": "small strains, starting from the crystal as relaxed in MS2", "program": "VASP 6.6.1", "run_in": "MS2", "as_run": ["VASP strained the relaxed crystal, in MS2."], "in_general": "The cell is strained slightly along each independent direction, its atoms are relaxed, and the elastic constants are read from the stresses, in the ground state's own method and magnetic order. The moduli are Hill's means for a dense polycrystal at 0 K. They say how a perfect crystal gives at first, and nothing of when it yields or breaks. Our DFT code, VASP or ABINIT gives the forces and stresses, and our own scripts fit the constants to them. Outside our DFT code they also relax the atoms, and they correct VASP's stress for its cutoff."}, "notes": ["VASP strained the relaxed crystal, in MS2."], "values": {"bulk_modulus_in_GPa": 192, "shear_modulus_in_GPa": 85, "Young's_modulus_in_GPa": 221}, "structure": {"cell": {"a": 3.503, "c": 10.46}, "sites": [["Y", "2a", 0, 0, 0], ["Ni", "4d", 0, 0.5, 0.25], ["B", "4e", 0, 0, 0.3588], ["C", "2b", 0, 0, 0.5]], "relaxed_in": "MS2", "starting_structure": "a calculated one from the Materials Project"}, "notes_on_the_results": {"notes": ["Elastic constants in GPa (atoms relaxed under strains of about 2%, x along a and y in the plane of a and b): C₁₁ = 298, C₁₂ = 156, C₁₃ = 131, C₃₃ = 299, C₄₄ = 68.1, C₆₆ = 145.", "A polycrystal, by Hill's mean: bulk modulus 192 GPa, shear modulus 84.6 GPa, Young's modulus 221 GPa, Poisson's ratio 0.31."]}, "run_times": {"this_calculation": ["The learned potential PET-OMat, finite-difference Hessian to precondition DFT's relaxation, 4 runs (6 atoms): 9 to 10 s each on 4 vCPUs, summing to 39 s.", "VASP, MS2 relaxation in a fixed cell for the elastic constants, 4 runs (6 atoms, 19×19×19 k-mesh): from 20 min (3 steps) to 72 min (7 steps) on 32 vCPUs, summing to 3.1 h.", "Together these used 99 vCPU-hours."]}}